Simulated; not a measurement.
{"formula": "GdHfN2", "space_group": "R-3m", "property": "relaxed structure and formation energy", "method": {"name": "r²SCAN", "program": "dft", "known_error": "On compounds other than oxides and halides in our tests, it missed measured formation enthalpies by 0.06 eV per atom and volumes by 1.6% on average. Its competing phases and elements may have used any of our builds. Put on one zero, their energies agreed within 0.13 meV per atom in nine of ten, but about one magnetic run in fifty ended in another state."}, "notes": ["A learned potential took the relaxation's first steps, and DFT finished it. No distortion of lower symmetry was looked for, except any that an order of spins or orbitals brings, so the crystal may be unstable against one.", "The values with spin–orbit coupling rest on a further run, with no atom moved and the spins started along c. All the others leave it out.", "The hull is built from a list of measured and predicted phases of these elements, in the same method. Most of those were relaxed by a learned potential and then loosely by DFT, which in a few left the potential's cell as it was.", "In our tests the cohesive energies of 22 transition metals missed by 0.4 eV per atom on average, and a compound carries its elements' errors in proportion.", "The states at the Fermi level are averaged over about 0.1 eV.", "The formation energy is relative to ferromagnetic hcp Gd, hcp Hf and N₂ molecules.", "Our list of phases has no other structure of this formula, so none was compared.", "r²SCAN can choose the wrong magnetic order in a metal."], "values": {"formation_energy_eV_per_atom": -1.904, "energy_above_hull_meV_per_atom": 0, "cohesive_energy_eV_per_atom": 6.89, "band_gap_eV": 0.0, "states_at_fermi_level_per_eV_per_atom": 0.24, "unenhanced_sommerfeld_coefficient_mJ_per_K2_per_mol_of_atoms": 0.56, "density_g_per_cm3": 11.47, "volume_Å3_per_atom": 13.17, "magnetic_order": "antiferromagnetic", "kind_of_order_is_decided_in_this_method": true, "net_moment_μB_per_formula_unit": 0.0, "formation_energy_with_spin_orbit_eV_per_atom": -1.901, "band_gap_with_spin_orbit_eV": 0.0, "states_at_fermi_level_with_spin_orbit_per_eV_per_atom": 0.24, "dimensions_of_bonding": 3, "is_polar": false, "nearest_neighbours_Å": {"Hf–N": 2.27, "Gd–N": 2.47}, "neighbours": {"Gd": "6 N at 2.47 Å, 6 Gd at 3.31 Å and 6 Hf at 3.37 Å [GdN₆ octahedron, angles 84 to 96°]", "Hf": "6 N at 2.27 Å, 6 Hf at 3.31 Å and 6 Gd at 3.37 Å [HfN₆ octahedron, angles 86 to 94°]", "N": "3 Hf at 2.27 Å and 3 Gd at 2.47 Å"}, "lowest_mixture_of_other_formulas": [{"formula": "GdHf2N3", "space_group": "P-3m1", "share_of_atoms": 0.5, "formation_energy_eV_per_atom": -1.896, "structure_is_from": "OQMD"}, {"formula": "Gd2HfN3", "space_group": "P-3m1", "share_of_atoms": 0.5, "formation_energy_eV_per_atom": -1.855, "structure_is_from": "OQMD"}], "energy_above_that_mixture_meV_per_atom": -28}, "structure": {"cell": {"a": 3.311, "c": 16.65}, "sites": [["Gd", "3a", 0, 0, 0], ["Hf", "3b", 0, 0, 0.5], ["N", "6c", 0, 0, 0.2397]], "relaxed_in": "r²SCAN", "before_relaxation": {"source": "a calculated one, made by putting other elements into a structure from the Materials Project or the Crystallography Open Database and relaxing it with the learned potential PET-OMat", "space_group": "R-3m", "cell": {"a": 3.315, "c": 16.631}, "sites": [["Gd", "3a", 0, 0, 0], ["Hf", "3b", 0, 0, 0.5], ["N", "6c", 0, 0, 0.2399]]}}, "notes_on_the_results": {"notes": ["Through its 6 N, Gd shares edges with 6 Gd and 6 Hf, and corners with 6 Hf. Through its 6 N, Hf shares edges with 6 Gd and 6 Hf, and corners with 6 Gd.", "The relaxed crystal is itself among the listed phases, one from OQMD."]}, "run_times": {"relaxation_and_ground_state": ["r²SCAN single point, 11 runs (spin-polarised): from 5 s (4 atoms, 784 k-points, light settings) to 96 s (16 atoms, 400 k-points, light settings) on 4 vCPUs, summing to 6.5 min.", "r²SCAN single point, 2 runs (spin-polarised): 4 s (8 atoms, 2,000 k-points) and 5 s (16 atoms, 1,000 k-points) on one H100 GPU.", "r²SCAN relaxation, 2 runs (4 atoms, spin-polarised): 11 s (864 k-points, 6 steps) and 61 s (4,000 k-points, 5 steps) on 4 vCPUs.", "r²SCAN relaxation (16 atoms, 1,000 k-points, spin-polarised, 4 steps): 7 s on one H100 GPU.", "r²SCAN relaxation (8 atoms, 2,000 k-points, spin-polarised, 4 steps): 31 s on 16 vCPUs (AMD EPYC).", "r²SCAN single point with band energies (16 atoms, 1,000 k-points, bands at 318 k-points, spin-polarised): 6 s on one H100 GPU.", "r²SCAN single point with density of states (16 atoms, 90 k-points, 720-point k-mesh for the density of states, spin-polarised): 2.1 min on 4 vCPUs (Intel Xeon 6975P-C).", "r²SCAN+SOC single point with density of states (16 atoms, 90 k-points, 720-point k-mesh for the density of states): 7 s on one H100 GPU.", "Together these used 47 vCPU-minutes and 30 s of an H100."]}}